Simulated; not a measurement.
{"formula": "MnPtTeO6", "space_group": "P-31c", "property": "electric field gradients and quadrupole couplings", "method": {"name": "r²SCAN+U (U = 1.7 eV on Mn)", "program": "dft", "known_error": "In our tests on 74 crystals, none a known magnet or with a U, 83 quadrupole couplings lay typically 10% from the measured ones, but small ones can be far off, and in four salts with nearly degenerate d orbitals Fe's Mössbauer splittings were mostly 1.6 to 3 times too large."}, "notes": ["The gradients are for atoms at rest. Vzz is the tensor's principal value of largest size. A coupling is the size of eQVzz/h, for the isotope's tabulated quadrupole moment Q (Stone, IAEA, INDC(NDS)-0833, 2021).", "Spin–orbit coupling is left out, which can move the gradients at and beside Pt and Te. In our tests it moved some heavy elements' by next to nothing, and Bi's in Bi₂Se₃ by over half.", "The gradients are those of the magnetic state, whose order, uneven filling of the orbitals or slight distortion can give a site a gradient or an asymmetry that the structure's symmetry forbids. Where it makes a site's atoms differ, the largest is given. An NQR line leaves out the hyperfine field of that order, which would split it.", "The remaining notes are on the crystal's structure and ground state.", "In our tests on oxides of divalent Mn or Ni, the gap in r²SCAN with a U was mostly too narrow, by up to 1.8 eV.", "r²SCAN+U can choose the wrong magnetic order, or give one to a crystal that really has none."], "values": {"sites": {"Mn": {"Vzz_1e21_V_per_m2": -0.8, "asymmetry": 0.0, "Vzz_axis": "along c", "isotope": "55Mn", "quadrupole_coupling_size_MHz": 6.35, "highest_NQR_line_MHz": 1.91}, "Pt": {"Vzz_1e21_V_per_m2": null}, "Te": {"Vzz_1e21_V_per_m2": 7.28, "asymmetry": 0.0}, "O": {"Vzz_1e21_V_per_m2": -14.7, "asymmetry": 0.37, "isotope": "17O", "quadrupole_coupling_size_MHz": 9.08, "highest_NQR_line_MHz": 2.65}}}, "structure": {"cell": {"a": 5.168, "c": 9.218}, "sites": [["Mn", "2b", 0, 0, 0], ["Pt", "2c", "1/3", "2/3", 0.25], ["Te", "2d", "2/3", "1/3", 0.25], ["O", "12i", 0.0093, 0.3585, 0.6353]], "relaxed_in": "r²SCAN+U (U = 1.7 eV on Mn)", "starting_structure": "a calculated one from the Alexandria database"}, "ground_state": {"method": "r²SCAN+U", "program": "dft", "energy_above_hull_meV_per_atom": 0, "magnetic_order": "antiferromagnetic"}, "notes_on_the_results": {"notes": ["In 10²¹ V/m², Vzz comes out as −1.88 (asymmetry 0.00) at Pt. That isn't given as a value, since it's what is left of large parts that cancel, on which our codes have disagreed.", "By Löwdin's projections, Mn's d orbitals hold 5.16 electrons, and dxy + dx²−y² − (dxz + dyz)/2 − dz² is −0.02, with z along the axis of Vzz. These counts move charge from anions to cations, so they compare only between sites with like neighbours, and to about 0.03 electron. A positive imbalance makes Vzz more positive, but uneven p orbitals, which aren't counted, often outweigh it."]}, "run_times": {"this_property": ["r²SCAN+U single point with electric field gradients (18 atoms, 196 k-points, spin-polarised): 21 s on 16 vCPUs (AMD EPYC).", "r²SCAN+U single point (18 atoms, 196 k-points, spin-polarised): 26 s on 16 vCPUs (AMD EPYC).", "Together these used 13 vCPU-minutes."]}}